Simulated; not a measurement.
{"formula": "Cs2LiGeBr5", "space_group": "Cmc2_1", "property": "electric field gradients and quadrupole couplings", "method": {"name": "r²SCAN+rVV10", "program": "dft", "known_error": "In our tests on 74 crystals, 83 quadrupole couplings of various elements lay typically 10% from the measured ones, and within 25% four times in five, though small ones can be far off."}, "notes": ["The gradients are for atoms at rest. Vzz is the tensor's principal value of largest size. A coupling is the size of eQVzz/h, for the isotope's tabulated quadrupole moment Q (Stone, IAEA, INDC(NDS)-0833, 2021). A site's number counts its element's sites in the structure's order.", "The remaining notes are on the crystal's structure and ground state.", "The gap of a halide in r²SCAN+rVV10 is typically 25 to 35% too narrow, by our tests."], "caution": "Some of these results are doubtful; see the notes after them.", "values": {"sites": {"Cs1": {"Vzz_1e21_V_per_m2": -9.35, "asymmetry": 0.25, "isotope": "133Cs", "quadrupole_coupling_size_MHz": 0.775, "highest_NQR_line_MHz": 0.165}, "Cs2": {"Vzz_1e21_V_per_m2": 3.75, "asymmetry": 0.63, "isotope": "133Cs", "quadrupole_coupling_size_MHz": 0.311, "highest_NQR_line_MHz": 0.064}, "Li": {"Vzz_1e21_V_per_m2": 0.102, "asymmetry": 0.26, "isotope": "7Li", "quadrupole_coupling_size_MHz": 0.098, "highest_NQR_line_MHz": 0.05}, "Ge": {"Vzz_1e21_V_per_m2": -6.16, "asymmetry": 0.23, "isotope": "73Ge", "quadrupole_coupling_size_MHz": 29.2, "highest_NQR_line_MHz": 4.84}, "Br1": {"Vzz_1e21_V_per_m2": -6.26, "asymmetry": 0.62, "Vzz_axis": "at 61° to its shortest bond (to Li)", "isotope": "79Br", "quadrupole_coupling_size_MHz": 46.8, "highest_NQR_line_MHz": 24.8}, "Br2": {"Vzz_1e21_V_per_m2": -17.6, "asymmetry": 0.61, "Vzz_axis": "at 90° to its shortest bond (to Ge)", "isotope": "79Br", "quadrupole_coupling_size_MHz": 132, "highest_NQR_line_MHz": 69.8}, "Br3": {"Vzz_1e21_V_per_m2": -10.5, "asymmetry": 0.48, "Vzz_axis": "at 12° to its shortest bond (to Li)", "isotope": "79Br", "quadrupole_coupling_size_MHz": 78.4, "highest_NQR_line_MHz": 40.7}, "Br4": {"Vzz_1e21_V_per_m2": 24.0, "asymmetry": 0.22, "Vzz_axis": "along b (towards a neighbouring Ge)", "isotope": "79Br", "quadrupole_coupling_size_MHz": 179, "highest_NQR_line_MHz": 90.1}, "Br5": {"Vzz_1e21_V_per_m2": 4.35, "asymmetry": 0.85, "Vzz_axis": "towards a neighbouring Li", "isotope": "79Br", "quadrupole_coupling_size_MHz": 32.5, "highest_NQR_line_MHz": 18.1}}}, "structure": {"cell": {"a": 4.322, "b": 20.305, "c": 14.147}, "sites": [["Cs", "4a", 0, 0.1009, 0], ["Cs", "4a", 0, 0.1314, 0.3887], ["Li", "4a", 0, 0.432, 0.2263], ["Ge", "4a", 0, 0.2136, 0.6708], ["Br", "4a", 0, 0.0632, 0.6329], ["Br", "4a", 0, 0.2758, 0.0415], ["Br", "4a", 0, 0.3093, 0.3054], ["Br", "4a", 0, 0.3397, 0.6908], ["Br", "4a", 0, 0.4985, 0.3699]], "relaxed_in": "r²SCAN+rVV10", "starting_structure": "a calculated one from the Alexandria database"}, "ground_state": {"method": "r²SCAN+rVV10", "program": "dft", "energy_above_hull_meV_per_atom": 46, "magnetic_order": "none"}, "notes_on_the_results": {"notes": ["By Löwdin's projections, Br2's p orbital along the axis of Vzz holds 1.87 electrons, and the two across it 1.71 each on average; Br3's p orbital along the axis of Vzz holds 1.88 electrons, and the two across it 1.75 each on average; Br4's p orbital along the axis of Vzz holds 1.61 electrons, and the two across it 1.84 each on average. These counts move charge from anions to cations, so they compare only between sites with like neighbours, and to about 0.03 electron. In our tests such counts followed large changes of a gradient, but not always those of about 10%.", "Where the asymmetry is near 1, Vzz's sign and axis say little."]}, "run_times": {"this_property": ["r²SCAN+rVV10 single point with electric field gradients (18 atoms, 81 k-points): 33 s on 16 vCPUs (Intel Xeon).", "r²SCAN+rVV10 single point (18 atoms, 81 k-points): 40 s on 16 vCPUs (Intel Xeon).", "Together these used 19 vCPU-minutes."]}}